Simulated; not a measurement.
{"material": "amorphous BLaO₃ on GaSb", "family": "amorphous insulators on silicon, germanium and other cubic channels", "design": {"channel": "GaSb", "host": "La", "guest": "B", "share": 0.5, "nitrogen": 0}, "what": "one periodic stack of amorphous BLaO₃ and GaSb(001), with two interfaces", "formula": "Ga48La32B32O108Sb40", "method": "A stack is periodic, with two abrupt interfaces on GaSb(001), and has no native oxide, interlayer, hydrogen or fixed charge. Both of the channel's faces end in Ga. The insulator has just enough extra anions to take the electrons of the faces' cut bonds. The insulator was melted and quenched between the faces by the learned potential PET-MAD, with every mass set to 25 u, under restraints that keep the channel whole, its back bonds free of anions, the anions apart and the film unpolarised. Then r²SCAN relaxed it for up to about eight steps at one k-point, with the channel's inner planes held, and lined up the two sides by the potentials at their atoms. The insulator's edges are medians over 6 cells of the glass alone, which PET-MAD quenched and r²SCAN relaxed. They are from PBE0 with 1/ε∞ of exact exchange, in one snapshot of PET-MAD's zero-point and 300 K vibrations. The channel's edges are HSE06's at r²SCAN's lattice, with the valence edge raised as spin–orbit coupling raises r²SCAN's. The code is our DFT code, but for the channel's lattice and spin–orbit shift and the glass's ε∞, which are VASP's.", "check_against_measurements": {"summary": "This method failed its check, against internal photoemission from one group on 12 channels and photoemission from seven groups on silicon. Between channels, a change in the insulator's conduction edge over the channel's valence edge was 0.68 eV off (root mean square), where 0.5 was allowed and predicting no change gives 0.70. A change of insulator was 0.69 eV off for electrons, against 0.64, and 0.87 for holes, against 0.92. Without silica, both were about twice as far off as predicting no change. Against internal photoemission, the conduction edges of insulators other than silica lay 0.5 eV too low on silicon, on average, and 0.5 eV too high on germanium. Barriers for holes were 0.7 eV too high on average, and Al₂O₃'s and HfO₂'s on silicon 0.9 to 2.3 eV too high. Nine of the alloy channels weren't compared, SiGe among them. The channel's gap, which the barrier for electrons subtracts, is unchecked, as are the density, the permittivity and the bonds.", "properties": {}}, "caveats": ["The potential feels no long-range field, and it sets where the ions near the interface end up, and so the interface's dipole. Melting eight pairs again in r²SCAN moved their mean barriers by up to 0.7 eV, and the standard errors leave that out.", "A stack has a gap if r²SCAN gives it over 0.3 eV at its one k-point. The others are averaged in, and the mean is unsound if they are the majority.", "By our own rule, a cell is partly crystallised if its cations' strongest Bragg peak is over half a perfect crystal's. Glassy ones have 0.15 to 0.4 of it, and some lie between.", "The hybrid's gaps of these glasses can miss those of real films by about 2 eV either way. Silica's is 9.9 eV against a measured 8.9 (Afanas'ev and Stesmans, 2000)."], "this_stack": {"electron_barrier_ev": 3.175, "hole_barrier_ev": 3.082, "r2scan_gap_at_one_k_point_ev": 1.104}, "mean_of_all_stacks": {"electron_barrier_ev": 3.051, "hole_barrier_ev": 3.205, "percent_with_a_gap": 90.0}, "partly_crystallised": false, "strongest_bragg_peak_of_the_cations": 0.119, "mean_atom_of_the_channel_faces": {"bonds_to_insulator_anions": 1.812, "bonds_to_insulator_cations": 0.0, "bonds_along_the_face": 0.0, "share_with_under_four_bonds": 0.312}, "largest_force_left_ev_angstrom": 0.213, "quench_ps": 13.8, "structure_from_learned_potential": {"lattice_angstrom": [[12.272, 0.0, 0.0], [0.0, 12.272, 0.0], [0.0, 0.0, 33.648]], "sites_fractional": [["Ga", 0.9691, 0.9761, 0.4557], ["Ga", 0.2944, 0.2573, 0.4495], ["Ga", 0.9807, 0.4541, 0.4582], ["Ga", 0.2428, 0.762, 0.4466], ["Ga", 0.5393, 0.9819, 0.4641], ["Ga", 0.7797, 0.2588, 0.4558], ["Ga", 0.4591, 0.46, 0.4457], ["Ga", 0.8433, 0.7426, 0.4751], ["Sb", 0.1307, 0.3609, 0.4107], ["Sb", 0.3997, 0.1052, 0.4116], ["Sb", 0.115, 0.8845, 0.4063], ["Sb", 0.3746, 0.6298, 0.4097], ["Sb", 0.6293, 0.3681, 0.4125], ["Sb", 0.873, 0.1187, 0.408], ["Sb", 0.6515, 0.8523, 0.4175], ["Sb", 0.8882, 0.6135, 0.4148], ["Ga", 0.0007, 0.247, 0.3646], ["Ga", 0.2565, 0.0063, 0.3641], ["Ga", 0.9968, 0.7449, 0.3641], ["Ga", 0.2441, 0.4964, 0.3654], ["Ga", 0.5018, 0.2467, 0.3647], ["Ga", 0.7416, 0.9917, 0.3663], ["Ga", 0.5104, 0.7616, 0.3668], ["Ga", 0.748, 0.502, 0.3667], ["Sb", 0.125, 0.125, 0.3191], ["Sb", 0.375, 0.375, 0.3191], ["Sb", 0.125, 0.625, 0.3191], ["Sb", 0.375, 0.875, 0.3191], ["Sb", 0.625, 0.125, 0.3191], ["Sb", 0.875, 0.375, 0.3191], ["Sb", 0.625, 0.625, 0.3191], ["Sb", 0.875, 0.875, 0.3191], ["Ga", 0.0, 0.0, 0.2735], ["Ga", 0.25, 0.25, 0.2735], ["Ga", 0.0, 0.5, 0.2735], ["Ga", 0.25, 0.75, 0.2735], ["Ga", 0.5, 0.0, 0.2735], ["Ga", 0.75, 0.25, 0.2735], ["Ga", 0.5, 0.5, 0.2735], ["Ga", 0.75, 0.75, 0.2735], ["Sb", 0.125, 0.375, 0.2279], ["Sb", 0.375, 0.125, 0.2279], ["Sb", 0.125, 0.875, 0.2279], ["Sb", 0.375, 0.625, 0.2279], ["Sb", 0.625, 0.375, 0.2279], ["Sb", 0.875, 0.125, 0.2279], ["Sb", 0.625, 0.875, 0.2279], ["Sb", 0.875, 0.625, 0.2279], ["Ga", 0.0, 0.25, 0.1824], ["Ga", 0.25, 0.0, 0.1824], ["Ga", 0.0, 0.75, 0.1824], ["Ga", 0.25, 0.5, 0.1824], ["Ga", 0.5, 0.25, 0.1824], ["Ga", 0.75, 0.0, 0.1824], ["Ga", 0.5, 0.75, 0.1824], ["Ga", 0.75, 0.5, 0.1824], ["Sb", 0.125, 0.125, 0.1368], ["Sb", 0.375, 0.375, 0.1368], ["Sb", 0.125, 0.625, 0.1368], ["Sb", 0.375, 0.875, 0.1368], ["Sb", 0.625, 0.125, 0.1368], ["Sb", 0.875, 0.375, 0.1368], ["Sb", 0.625, 0.625, 0.1368], ["Sb", 0.875, 0.875, 0.1368], ["Ga", 0.0055, 0.9947, 0.0901], ["Ga", 0.2495, 0.2502, 0.0923], ["Ga", 0.0057, 0.4983, 0.0897], ["Ga", 0.2533, 0.7473, 0.0885], ["Ga", 0.4977, 0.0004, 0.0898], ["Ga", 0.7507, 0.2485, 0.0915], ["Ga", 0.5066, 0.4926, 0.0907], ["Ga", 0.7547, 0.7449, 0.0919], ["Sb", 0.1428, 0.379, 0.0433], ["Sb", 0.3674, 0.1293, 0.0448], ["Sb", 0.1313, 0.877, 0.0407], ["Sb", 0.3854, 0.6137, 0.0431], ["Sb", 0.6266, 0.3625, 0.0439], ["Sb", 0.8835, 0.1318, 0.0454], ["Sb", 0.6208, 0.8611, 0.0462], ["Sb", 0.8861, 0.6299, 0.0445], ["Ga", 0.0263, 0.2487, 0.9991], ["Ga", 0.2169, 0.044, 0.9969], ["Ga", 0.9933, 0.7732, 0.9928], ["Ga", 0.3092, 0.4581, 0.9948], ["Ga", 0.4854, 0.2493, 0.9961], ["Ga", 0.7909, 0.9553, 0.0178], ["Ga", 0.5424, 0.6961, 0.999], ["Ga", 0.7488, 0.5038, 0.0052], ["O", 0.8026, 0.6462, 0.8698], ["O", 0.8709, 0.1517, 0.6849], ["La", 0.5198, 0.6542, 0.5858], ["O", 0.0239, 0.3924, 0.5819], ["B", 0.9847, 0.1631, 0.6954], ["B", 0.0036, 0.8116, 0.7926], ["La", 0.7411, 0.6541, 0.6838], ["B", 0.8627, 0.1803, 0.6444], ["O", 0.2122, 0.2315, 0.8444], ["O", 0.6679, 0.008, 0.6553], ["La", 0.1581, 0.3462, 0.5277], ["O", 0.4211, 0.4367, 0.766], ["O", 0.6952, 0.7185, 0.6139], ["O", 0.0957, 0.5973, 0.8599], ["B", 0.5569, 0.8097, 0.9276], ["La", 0.1431, 0.104, 0.6241], ["O", 0.2716, 0.0142, 0.6704], ["O", 0.6338, 0.4857, 0.7018], ["La", 0.7809, 0.2422, 0.8668], ["O", 0.9155, 0.0459, 0.5449], ["O", 0.349, 0.4776, 0.684], ["La", 0.566, 0.0394, 0.9127], ["O", 0.1533, 0.4492, 0.821], ["O", 0.3322, 0.1944, 0.6553], ["O", 0.535, 0.1517, 0.9606], ["B", 0.4678, 0.8279, 0.5224], ["O", 0.8659, 0.2929, 0.7616], ["La", 0.7901, 0.718, 0.9368], ["La", 0.5549, 0.4428, 0.9158], ["O", 0.272, 0.605, 0.8262], ["O", 0.5446, 0.5198, 0.6395], ["B", 0.8751, 0.5297, 0.7431], ["La", 0.9224, 0.5438, 0.8303], ["La", 0.8588, 0.2536, 0.5616], ["O", 0.3796, 0.763, 0.5394], ["O", 0.1114, 0.8222, 0.8017], ["O", 0.2846, 0.9871, 0.9523], ["La", 0.554, 0.9455, 0.712], ["La", 0.0898, 0.3426, 0.8823], ["O", 0.2308, 0.2184, 0.7493], ["O", 0.5514, 0.3373, 0.6677], ["O", 0.994, 0.7882, 0.5828], ["La", 0.3518, 0.4124, 0.6184], ["La", 0.9651, 0.8783, 0.693], ["O", 0.0506, 0.4974, 0.5033], ["O", 0.9466, 0.1653, 0.6193], ["O", 0.4343, 0.9067, 0.4955], ["La", 0.4515, 0.671, 0.8578], ["O", 0.7515, 0.8769, 0.697], ["O", 0.2552, 0.0636, 0.8104], ["O", 0.2413, 0.494, 0.5655], ["B", 0.6922, 0.6375, 0.8631], ["La", 0.9673, 0.0286, 0.9341], ["O", 0.224, 0.8018, 0.4987], ["B", 0.3446, 0.9087, 0.8685], ["O", 0.2586, 0.8745, 0.8939], ["O", 0.6331, 0.9301, 0.7911], ["O", 0.4911, 0.7515, 0.9525], ["B", 0.1767, 0.5532, 0.8356], ["O", 0.359, 0.3815, 0.4705], ["B", 0.3562, 0.0864, 0.6626], ["O", 0.3297, 0.6245, 0.6066], ["O", 0.0306, 0.9881, 0.8668], ["O", 0.2259, 0.0286, 0.5723], ["O", 0.7955, 0.5874, 0.7631], ["O", 0.5087, 0.4682, 0.8457], ["O", 0.6301, 0.0719, 0.8409], ["O", 0.3701, 0.9444, 0.7519], ["O", 0.9848, 0.1697, 0.879], ["O", 0.653, 0.8595, 0.9402], ["O", 0.8858, 0.3488, 0.473], ["O", 0.6412, 0.2862, 0.8977], ["La", 0.0616, 0.7909, 0.8778], ["O", 0.461, 0.0482, 0.6607], ["La", 0.0804, 0.3296, 0.7618], ["B", 0.7525, 0.6304, 0.6001], ["La", 0.9798, 0.5853, 0.5611], ["O", 0.5257, 0.8295, 0.8895], ["O", 0.8142, 0.4541, 0.9581], ["B", 0.1082, 0.3772, 0.6085], ["B", 0.553, 0.2125, 0.7646], ["O", 0.8966, 0.3992, 0.8973], ["O", 0.7419, 0.1978, 0.5039], ["La", 0.7488, 0.3169, 0.7063], ["O", 0.4357, 0.7658, 0.7104], ["B", 0.572, 0.4501, 0.6693], ["O", 0.6147, 0.7301, 0.7351], ["B", 0.5407, 0.3896, 0.5666], ["La", 0.5911, 0.4959, 0.7806], ["O", 0.3905, 0.5504, 0.9115], ["O", 0.9441, 0.8663, 0.7643], ["O", 0.7711, 0.3917, 0.8143], ["La", 0.8386, 0.8809, 0.5643], ["B", 0.8058, 0.9462, 0.8802], ["B", 0.2614, 0.5977, 0.5763], ["O", 0.8714, 0.8699, 0.8969], ["La", 0.7643, 0.7814, 0.7844], ["La", 0.2797, 0.7589, 0.7708], ["O", 0.9807, 0.7137, 0.9432], ["O", 0.881, 0.8848, 0.9829], ["O", 0.6563, 0.607, 0.981], ["B", 0.1872, 0.1395, 0.8243], ["O", 0.1001, 0.1296, 0.9761], ["O", 0.9423, 0.7412, 0.8171], ["O", 0.9763, 0.5153, 0.7596], ["B", 0.0015, 0.0903, 0.5255], ["La", 0.1989, 0.0285, 0.7424], ["O", 0.9176, 0.6994, 0.6962], ["B", 0.8602, 0.3412, 0.7974], ["O", 0.2105, 0.6789, 0.5523], ["O", 0.2718, 0.4101, 0.8892], ["O", 0.5652, 0.8016, 0.5359], ["B", 0.2712, 0.7485, 0.5302], ["O", 0.4239, 0.374, 0.9733], ["La", 0.353, 0.3745, 0.8246], ["La", 0.3725, 0.3091, 0.7204], ["B", 0.0613, 0.7933, 0.615], ["B", 0.6661, 0.1288, 0.5222], ["La", 0.5836, 0.1671, 0.6223], ["B", 0.6727, 0.9808, 0.8243], ["O", 0.8456, 0.5961, 0.6167], ["O", 0.4596, 0.6756, 0.7736], ["O", 0.6786, 0.1192, 0.5625], ["O", 0.164, 0.8434, 0.7166], ["O", 0.6174, 0.3006, 0.7568], ["O", 0.6478, 0.6585, 0.8265], ["O", 0.0989, 0.6978, 0.6328], ["B", 0.7296, 0.4663, 0.559], ["La", 0.4445, 0.0305, 0.8064], ["La", 0.2528, 0.0186, 0.5114], ["O", 0.8734, 0.8866, 0.4811], ["O", 0.8519, 0.7039, 0.5265], ["O", 0.7698, 0.2377, 0.6342], ["O", 0.8328, 0.4471, 0.5504], ["B", 0.0268, 0.091, 0.8533], ["O", 0.8368, 0.9212, 0.6353], ["O", 0.9618, 0.3146, 0.9544], ["O", 0.9543, 0.3418, 0.8212], ["O", 0.5636, 0.1167, 0.7436], ["O", 0.6954, 0.5699, 0.5707], ["O", 0.0726, 0.121, 0.8166], ["O", 0.7869, 0.0447, 0.8986], ["O", 0.0309, 0.1953, 0.5333], ["O", 0.1312, 0.4463, 0.6386], ["O", 0.856, 0.4867, 0.7055], ["La", 0.2596, 0.7938, 0.6647], ["O", 0.2315, 0.6266, 0.7058], ["B", 0.2212, 0.9249, 0.929], ["O", 0.0581, 0.0311, 0.496], ["O", 0.6283, 0.6156, 0.8955], ["O", 0.2491, 0.1992, 0.4967], ["B", 0.5019, 0.72, 0.7393], ["O", 0.4007, 0.0029, 0.8757], ["O", 0.0445, 0.0692, 0.6965], ["B", 0.7518, 0.937, 0.6611], ["O", 0.0946, 0.8893, 0.633], ["O", 0.2333, 0.4947, 0.9501], ["O", 0.7606, 0.924, 0.8425], ["B", 0.264, 0.5183, 0.7058], ["O", 0.1837, 0.2948, 0.5986], ["O", 0.0232, 0.2637, 0.6998], ["O", 0.3592, 0.8468, 0.8348], ["O", 0.4892, 0.3015, 0.5826], ["La", 0.0443, 0.5614, 0.6837], ["B", 0.8895, 0.3921, 0.9384], ["O", 0.1128, 0.9048, 0.9363], ["O", 0.5871, 0.0778, 0.5008], ["O", 0.4625, 0.2224, 0.7892], ["O", 0.6545, 0.3816, 0.5598], ["O", 0.4852, 0.4831, 0.5593], ["B", 0.2987, 0.4877, 0.9168], ["O", 0.1967, 0.4445, 0.7245]]}, "structure_after_r2scan": {"lattice_angstrom": [[12.272, 0.0, 0.0], [0.0, 12.272, 0.0], [0.0, 0.0, 33.648]], "sites_fractional": [["Ga", 0.9614, 0.9798, 0.4562], ["Ga", 0.286, 0.2637, 0.4493], ["Ga", 0.9705, 0.4556, 0.4574], ["Ga", 0.2365, 0.7701, 0.4443], ["Ga", 0.522, 0.9929, 0.4611], ["Ga", 0.7747, 0.2624, 0.4546], ["Ga", 0.4582, 0.4645, 0.448], ["Ga", 0.8189, 0.7507, 0.4722], ["Sb", 0.1257, 0.3663, 0.4103], ["Sb", 0.3929, 0.1142, 0.4107], ["Sb", 0.1074, 0.89, 0.405], ["Sb", 0.3729, 0.6329, 0.4109], ["Sb", 0.6267, 0.374, 0.4126], ["Sb", 0.8692, 0.1218, 0.4078], ["Sb", 0.6438, 0.8574, 0.419], ["Sb", 0.8806, 0.6158, 0.4148], ["Ga", 0.0001, 0.2467, 0.3644], ["Ga", 0.2551, 0.0063, 0.3638], ["Ga", 0.9949, 0.7428, 0.3642], ["Ga", 0.2439, 0.4979, 0.3655], ["Ga", 0.5032, 0.2496, 0.3645], ["Ga", 0.7415, 0.9913, 0.3663], ["Ga", 0.51, 0.7606, 0.3668], ["Ga", 0.7478, 0.5032, 0.3661], ["Sb", 0.125, 0.125, 0.3191], ["Sb", 0.375, 0.375, 0.3191], ["Sb", 0.125, 0.625, 0.3191], ["Sb", 0.375, 0.875, 0.3191], ["Sb", 0.625, 0.125, 0.3191], ["Sb", 0.875, 0.375, 0.3191], ["Sb", 0.625, 0.625, 0.3191], ["Sb", 0.875, 0.875, 0.3191], ["Ga", 0.0, 0.0, 0.2735], ["Ga", 0.25, 0.25, 0.2735], ["Ga", 0.0, 0.5, 0.2735], ["Ga", 0.25, 0.75, 0.2735], ["Ga", 0.5, 0.0, 0.2735], ["Ga", 0.75, 0.25, 0.2735], ["Ga", 0.5, 0.5, 0.2735], ["Ga", 0.75, 0.75, 0.2735], ["Sb", 0.125, 0.375, 0.2279], ["Sb", 0.375, 0.125, 0.2279], ["Sb", 0.125, 0.875, 0.2279], ["Sb", 0.375, 0.625, 0.2279], ["Sb", 0.625, 0.375, 0.2279], ["Sb", 0.875, 0.125, 0.2279], ["Sb", 0.625, 0.875, 0.2279], ["Sb", 0.875, 0.625, 0.2279], ["Ga", 0.0, 0.25, 0.1824], ["Ga", 0.25, 0.0, 0.1824], ["Ga", 0.0, 0.75, 0.1824], ["Ga", 0.25, 0.5, 0.1824], ["Ga", 0.5, 0.25, 0.1824], ["Ga", 0.75, 0.0, 0.1824], ["Ga", 0.5, 0.75, 0.1824], ["Ga", 0.75, 0.5, 0.1824], ["Sb", 0.125, 0.125, 0.1368], ["Sb", 0.375, 0.375, 0.1368], ["Sb", 0.125, 0.625, 0.1368], ["Sb", 0.375, 0.875, 0.1368], ["Sb", 0.625, 0.125, 0.1368], ["Sb", 0.875, 0.375, 0.1368], ["Sb", 0.625, 0.625, 0.1368], ["Sb", 0.875, 0.875, 0.1368], ["Ga", 0.0025, 0.997, 0.0905], ["Ga", 0.248, 0.2518, 0.0915], ["Ga", 0.0009, 0.5049, 0.0884], ["Ga", 0.2511, 0.7495, 0.0885], ["Ga", 0.4935, 0.0044, 0.089], ["Ga", 0.7457, 0.2537, 0.0922], ["Ga", 0.5024, 0.4956, 0.0918], ["Ga", 0.7555, 0.746, 0.0918], ["Sb", 0.1397, 0.3845, 0.0432], ["Sb", 0.3671, 0.135, 0.0428], ["Sb", 0.128, 0.8814, 0.0404], ["Sb", 0.3838, 0.6186, 0.0449], ["Sb", 0.6215, 0.3695, 0.0453], ["Sb", 0.8813, 0.1386, 0.0481], ["Sb", 0.6225, 0.8654, 0.0465], ["Sb", 0.8873, 0.6413, 0.0423], ["Ga", 0.0237, 0.2481, 0.0015], ["Ga", 0.2121, 0.0456, 0.9974], ["Ga", 0.9962, 0.808, 0.984], ["Ga", 0.301, 0.471, 0.9953], ["Ga", 0.4826, 0.2658, 0.9946], ["Ga", 0.7873, 0.9696, 0.0176], ["Ga", 0.5448, 0.6996, 0.002], ["Ga", 0.7466, 0.5107, 0.008], ["O", 0.7922, 0.6678, 0.8724], ["O", 0.8418, 0.1737, 0.6837], ["La", 0.4977, 0.6678, 0.579], ["O", 0.994, 0.3935, 0.5762], ["B", 0.9561, 0.1905, 0.6929], ["B", 0.9812, 0.8494, 0.7877], ["La", 0.7196, 0.6824, 0.6771], ["B", 0.8309, 0.1984, 0.6429], ["O", 0.1848, 0.2692, 0.8374], ["O", 0.6435, 0.0352, 0.6551], ["La", 0.1376, 0.3526, 0.5275], ["O", 0.3973, 0.4648, 0.7624], ["O", 0.6732, 0.7357, 0.6057], ["O", 0.0652, 0.6274, 0.8533], ["B", 0.5279, 0.8198, 0.9313], ["La", 0.1112, 0.1263, 0.6184], ["O", 0.2419, 0.0584, 0.6677], ["O", 0.6126, 0.5151, 0.6962], ["La", 0.7489, 0.2766, 0.8663], ["O", 0.8873, 0.0562, 0.5413], ["O", 0.325, 0.4947, 0.6793], ["La", 0.5363, 0.0459, 0.9121], ["O", 0.1359, 0.4841, 0.8145], ["O", 0.3433, 0.2203, 0.65], ["O", 0.5274, 0.1671, 0.9591], ["B", 0.4439, 0.84, 0.5173], ["O", 0.8411, 0.3269, 0.7601], ["La", 0.7751, 0.7502, 0.9361], ["La", 0.5407, 0.4934, 0.9202], ["O", 0.2468, 0.6433, 0.8239], ["O", 0.5209, 0.5437, 0.6341], ["B", 0.8529, 0.564, 0.736], ["La", 0.8925, 0.5875, 0.8204], ["La", 0.8361, 0.2626, 0.5588], ["O", 0.3552, 0.7829, 0.5375], ["O", 0.0891, 0.8526, 0.797], ["O", 0.2729, 0.9895, 0.9515], ["La", 0.5253, 0.9784, 0.7106], ["La", 0.0593, 0.3761, 0.8747], ["O", 0.2116, 0.2505, 0.7444], ["O", 0.5306, 0.3642, 0.6633], ["O", 0.9734, 0.804, 0.5794], ["La", 0.3386, 0.4288, 0.6146], ["La", 0.9436, 0.9105, 0.6877], ["O", 0.0364, 0.5039, 0.5025], ["O", 0.9135, 0.1777, 0.6178], ["O", 0.4112, 0.9163, 0.4895], ["La", 0.4295, 0.7011, 0.8531], ["O", 0.7299, 0.9098, 0.6984], ["O", 0.2326, 0.0978, 0.8071], ["O", 0.2179, 0.5066, 0.5629], ["B", 0.6834, 0.674, 0.8611], ["La", 0.9544, 0.065, 0.9295], ["O", 0.2027, 0.8099, 0.4952], ["B", 0.32, 0.9352, 0.8655], ["O", 0.2324, 0.8985, 0.8897], ["O", 0.6111, 0.9694, 0.7879], ["O", 0.4823, 0.7457, 0.9564], ["B", 0.1515, 0.5875, 0.8303], ["O", 0.3563, 0.3841, 0.47], ["B", 0.3376, 0.1098, 0.6571], ["O", 0.3112, 0.6373, 0.6024], ["O", 0.0122, 0.0171, 0.8621], ["O", 0.2243, 0.046, 0.5742], ["O", 0.7735, 0.6212, 0.7562], ["O", 0.4863, 0.5183, 0.8387], ["O", 0.6007, 0.0965, 0.8423], ["O", 0.3468, 0.9771, 0.7492], ["O", 0.9631, 0.1977, 0.8727], ["O", 0.6242, 0.8763, 0.9403], ["O", 0.8888, 0.3397, 0.4747], ["O", 0.6199, 0.3441, 0.898], ["La", 0.0365, 0.8194, 0.8728], ["O", 0.4308, 0.0479, 0.6537], ["La", 0.0594, 0.364, 0.757], ["B", 0.7296, 0.6445, 0.5937], ["La", 0.9595, 0.5929, 0.5593], ["O", 0.4761, 0.8509, 0.8973], ["O", 0.8176, 0.4293, 0.9703], ["B", 0.0722, 0.3991, 0.6058], ["B", 0.529, 0.2495, 0.7637], ["O", 0.8735, 0.3936, 0.9038], ["O", 0.7236, 0.2034, 0.501], ["La", 0.7309, 0.3483, 0.7025], ["O", 0.4125, 0.7995, 0.7075], ["B", 0.5514, 0.4762, 0.6642], ["O", 0.592, 0.7587, 0.7298], ["B", 0.5193, 0.4052, 0.5583], ["La", 0.5708, 0.5304, 0.7765], ["O", 0.3688, 0.5727, 0.9083], ["O", 0.9263, 0.9072, 0.7591], ["O", 0.7464, 0.4285, 0.8122], ["La", 0.8138, 0.8874, 0.5615], ["B", 0.7852, 0.9778, 0.8777], ["B", 0.2394, 0.6106, 0.5734], ["O", 0.8505, 0.9005, 0.8945], ["La", 0.7433, 0.8247, 0.7742], ["La", 0.2593, 0.7916, 0.7667], ["O", 0.9654, 0.7365, 0.9381], ["O", 0.8744, 0.9093, 0.9799], ["O", 0.652, 0.6063, 0.9793], ["B", 0.1627, 0.1743, 0.8187], ["O", 0.0963, 0.1308, 0.9787], ["O", 0.9144, 0.782, 0.8116], ["O", 0.9545, 0.5513, 0.7528], ["B", 0.9849, 0.092, 0.5278], ["La", 0.1741, 0.0614, 0.7389], ["O", 0.8921, 0.7328, 0.6924], ["B", 0.8352, 0.3765, 0.7956], ["O", 0.1871, 0.6925, 0.5502], ["O", 0.236, 0.4442, 0.8874], ["O", 0.5421, 0.8125, 0.5294], ["B", 0.2479, 0.7613, 0.5278], ["O", 0.4192, 0.3934, 0.9743], ["La", 0.3338, 0.4136, 0.8226], ["La", 0.3618, 0.3328, 0.7171], ["B", 0.0407, 0.8224, 0.611], ["B", 0.6447, 0.1406, 0.5204], ["La", 0.5533, 0.1869, 0.6207], ["B", 0.6487, 0.0123, 0.8231], ["O", 0.8217, 0.6128, 0.6118], ["O", 0.4405, 0.709, 0.7707], ["O", 0.6529, 0.1409, 0.5609], ["O", 0.145, 0.8742, 0.7115], ["O", 0.5957, 0.3331, 0.7528], ["O", 0.6521, 0.6961, 0.823], ["O", 0.0851, 0.7361, 0.6321], ["B", 0.7073, 0.479, 0.552], ["La", 0.4194, 0.0671, 0.8044], ["La", 0.2389, 0.0305, 0.5132], ["O", 0.863, 0.8908, 0.4794], ["O", 0.8261, 0.712, 0.5239], ["O", 0.7407, 0.2581, 0.6323], ["O", 0.8113, 0.4593, 0.5448], ["B", 0.005, 0.1192, 0.8475], ["O", 0.8024, 0.9332, 0.6331], ["O", 0.9536, 0.2903, 0.9545], ["O", 0.9304, 0.3839, 0.8188], ["O", 0.5179, 0.158, 0.7395], ["O", 0.6723, 0.5799, 0.566], ["O", 0.049, 0.1512, 0.8105], ["O", 0.7666, 0.0745, 0.8971], ["O", 0.0275, 0.1867, 0.5427], ["O", 0.0732, 0.4859, 0.6302], ["O", 0.8342, 0.5178, 0.6993], ["La", 0.244, 0.831, 0.6606], ["O", 0.2224, 0.6572, 0.6999], ["B", 0.2013, 0.9405, 0.927], ["O", 0.0428, 0.0358, 0.4981], ["O", 0.6104, 0.6614, 0.8918], ["O", 0.2319, 0.209, 0.4956], ["B", 0.4804, 0.7518, 0.7356], ["O", 0.3733, 0.0307, 0.8731], ["O", 0.0203, 0.0996, 0.693], ["B", 0.7252, 0.9616, 0.6608], ["O", 0.0649, 0.9247, 0.6261], ["O", 0.2243, 0.5145, 0.9524], ["O", 0.7379, 0.9556, 0.8401], ["B", 0.2441, 0.5464, 0.7004], ["O", 0.1568, 0.3227, 0.6031], ["O", 0.9892, 0.2926, 0.6977], ["O", 0.3402, 0.8763, 0.8314], ["O", 0.4707, 0.3199, 0.5773], ["La", 0.0271, 0.5992, 0.681], ["B", 0.8796, 0.3745, 0.9441], ["O", 0.0923, 0.925, 0.9356], ["O", 0.5674, 0.0833, 0.5001], ["O", 0.4543, 0.2602, 0.7943], ["O", 0.6311, 0.3961, 0.5488], ["O", 0.4627, 0.4983, 0.5511], ["B", 0.2764, 0.5125, 0.9159], ["O", 0.1672, 0.4812, 0.7186]]}, "definitions": "The barrier for holes is the channel's valence edge less the insulator's, and that for electrons is the insulator's conduction edge less the channel's. By our own rule, the glass's valence edge passes over one filled level for every 20 anions, which in oxides usually puts it 0.2 to 0.7 eV under the highest, and with nitrogen can put it further. Its conduction edge passes over up to as many empty levels that are spread over fewer than ten atoms.", "run_times": ["r²SCAN and HSE06 on the channel's crystal in our DFT code (8 atoms): 64 s on 16 vCPUs (AMD EPYC).", "melt, quench and vibrations of the glass with PET-MAD, 6 runs (105 atoms): 2,543 to 3,599 s each on 4 vCPUs (AMD EPYC).", "r²SCAN relaxation of the glass in our DFT code, 6 runs (105 atoms): 509 to 1,582 s each on 16 vCPUs (AMD EPYC, Intel Xeon).", "levels of the glass in our DFT code, once with HSE06 and twice with dielectric-dependent PBE0, 6 runs (105 atoms): 310 to 677 s each on 16 vCPUs (AMD EPYC, Intel Xeon).", "melt and quench of the insulator on the channel with PET-MAD, 10 runs (260 atoms): 975 to 1,771 s each on 16 vCPUs (AMD EPYC).", "r²SCAN relaxation of the stack in our DFT code, 10 runs (260 atoms): 369 to 1,044 s each on 16 vCPUs (AMD EPYC, Intel Xeon)."]}